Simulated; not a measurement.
{"formula": "MoNiAs", "space_group": "Pnma", "property": "electric field gradients and quadrupole couplings", "method": {"name": "r²SCAN", "program": "our DFT code", "known_error": "In our tests on 74 crystals, none a known magnet or with a U, 83 quadrupole couplings lay typically 10% from the measured ones, but small ones can be far off, and in four salts with nearly degenerate d orbitals Fe's Mössbauer splittings were mostly 1.6 to 3 times too large."}, "notes": ["The gradients are for atoms at rest. Vzz is the tensor's principal value of largest size. A coupling is the size of eQVzz/h, for the isotope's tabulated quadrupole moment Q (Stone, IAEA, INDC(NDS)-0833, 2021).", "The gradient at Ni is less sure than the known error says. In our repeats of gradients over 0.3 × 10²¹ V/m² that passed our other checks, our DFT code's and VASP's sizes differed by over a quarter at 17 of 48 sites of Ni and 12 of 44 of Ir, against 4% of all others.", "The gradients are those of the magnetic state, whose order, uneven filling of the orbitals or slight distortion can give a site a gradient or an asymmetry that the structure's symmetry forbids. Where it makes a site's atoms differ, the largest is given. An NQR line leaves out the hyperfine field of that order, which would split it.", "The remaining notes are on the crystal's structure and ground state.", "r²SCAN can give a metal moments that are too large, or that the real one lacks, and can choose the wrong order."], "caution": "Some of these results are doubtful; see the notes after them.", "values": {"sites": {"Mo": {"Vzz_1e21_V_per_m2": -5.3, "asymmetry": 0.05, "isotope": "95Mo", "quadrupole_coupling_size_MHz": 2.82, "highest_NQR_line_MHz": 0.845}, "Ni": {"Vzz_1e21_V_per_m2": 2.14, "asymmetry": 0.56, "isotope": "61Ni", "quadrupole_coupling_size_MHz": 8.4, "highest_NQR_line_MHz": 4.41}, "As": {"Vzz_1e21_V_per_m2": -3.36, "asymmetry": 0.85, "Vzz_axis": "at 39° to its shortest bond (to Ni)", "isotope": "75As", "quadrupole_coupling_size_MHz": 25.3, "highest_NQR_line_MHz": 14.1}}}, "structure": {"cell": {"a": 5.96, "b": 3.821, "c": 7.093}, "sites": [["Mo", "4c", 0.02, 0.25, 0.1727], ["Ni", "4c", 0.151, 0.25, 0.5677], ["As", "4c", 0.2684, 0.25, 0.8804]], "relaxed_in": "r²SCAN", "starting_structure": "a calculated one from the Alexandria database"}, "ground_state": {"method": "r²SCAN", "program": "our DFT code", "energy_above_hull_meV_per_atom": 81, "magnetic_order": "ferromagnetic"}, "notes_on_the_results": {"notes": ["By Löwdin's projections, As's p orbital along the axis of Vzz holds 1.25 electrons, and the two across it 1.24 each on average. These counts move charge from anions to cations, so they compare only between sites with like neighbours, and to about 0.03 electron. In our tests an imbalance of under 0.2 electron followed the gradient poorly.", "At Mo and Ni, a coarser mesh of k-points may change the gradient by up to a quarter, or by 0.04 × 10²¹ V/m² where it is small.", "Where the asymmetry is near 1, Vzz's sign and axis say little.", "The remaining notes are on the crystal's structure and ground state.", "Another structure of this formula, one built by analogy with a form of CrNiAs, in space group P-62m, lies 34 meV per atom below the crystal."]}, "run_times": {"this_property": ["Our DFT code, r²SCAN single point with electric field gradients, 2 runs (12 atoms, spin-polarised): 43 s (540 k-points) and 2.1 min (1,152 k-points) on 16 vCPUs (Intel Xeon).", "Our DFT code, r²SCAN single point (12 atoms, 540 k-points, spin-polarised): 58 s on 16 vCPUs (Intel Xeon).", "Together these used 61 vCPU-minutes."]}}